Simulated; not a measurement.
{"formula": "Ir3Zn", "space_group": "I4/mmm", "property": "plasma frequency and Fermi velocity", "method": {"name": "r²SCAN", "program": "The DFT code and BoltzTraP2 26.3.1", "known_error": "In our tests on 28 metals, its plasma frequencies missed the measured ones by 13% in the median and were mostly too high, most of all in the magnets Fe and FeSn, at 1.7 and 2.6 times the measured."}, "notes": ["BoltzTraP2 interpolated the bands from 301 irreducible k-points. The sums over the Fermi surface are at 300 K, without spin–orbit coupling. The plasma frequency is Drude's, unscreened. All electrons are taken to have one mean free path λ, which isn't calculated. Correlations that make electrons heavier are left out."], "structure": {"cell": {"a": 3.839, "c": 7.585}, "sites": [["Ir", "2a", 0, 0, 0], ["Ir", "4d", 0, 0.5, 0.25], ["Zn", "2b", 0, 0, 0.5]], "relaxed_in": "r²SCAN", "starting_structure": "a calculated one from the Alexandria database"}, "values": {"plasma_frequency_eV": 5.08, "rms_fermi_velocity_1e5_m_per_s": 5.3, "resistivity_times_mean_free_path_1e-16_ohm_m2": 10.8, "lowest_plasma_frequency_eV": 3.98, "highest_plasma_frequency_eV": 5.55, "resistivity_times_mean_free_path_along_best_axis_1e-16_ohm_m2": 9.59, "resistivity_times_mean_free_path_along_worst_axis_1e-16_ohm_m2": 14.2}, "ground_state": {"method": "r²SCAN", "program": "dft", "energy_above_hull_meV_per_atom": 41, "magnetic_order": "none"}, "notes_on_the_results": {"notes": ["The plasma frequency is 5.55 eV in the ab plane and 3.98 along c, with a root mean square of 5.08. On their own k-mesh, these sums have 0.49 states per eV and atom at the Fermi level.", "The resistivity times λ is 9.59 × 10⁻¹⁶ Ω m² in the ab plane and 14.2 along c, with a harmonic mean of 10.8.", "The remaining notes are on the crystal's structure and ground state.", "The crystal lies 41 meV per atom above another structure of this formula, one from OQMD in space group Imm2."]}, "run_times": {"this_property": ["r²SCAN single point with band energies, 3 runs (4 atoms, 800 k-points): from 5 s (bands at 163 k-points) to 10 s (bands at 320 k-points) on 4 vCPUs (AMD EPYC), summing to 22 s.", "BoltzTraP2, band interpolation and Boltzmann transport, 2 runs (4 atoms, 5 bands): 7 s (163 irreducible k-points) and 7 s (301 irreducible k-points) on 4 vCPUs (Intel Xeon).", "Together these used 2.4 vCPU-minutes."]}}